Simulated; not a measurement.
{"material": "amorphous SiO₂/largely crystalline HfO₂ with an oxide layer of 50% Ce and 50% Yb, at 3.6×10¹⁴ cations/cm²", "family": "thinner and thicker dipole layers between amorphous silica and largely crystalline hafnia", "design": {"dopant": "Ce", "codopant": "Yb", "share": 50, "cations": 4}, "added_cations_1e14_per_cm2": {"Ce": 1.81, "Yb": 1.81}, "method": "Learned potentials made this structure. NEP89 quenched the two films, and PET-MAD relaxed them, and then, with every mass set to 25 u, melted the middle of the stack at 5000 K, held it at 3200 K for 4.5 ps, cooled it to 1400 K in 9 ps and then to 100 K, and relaxed it. r²SCAN in VASP at 420 eV (PAW, Γ point, dipole correction) then relaxed it for up to 12 steps, towards 0.12 eV/Å. Atoms tagged 0 stayed where the potentials put them, and those tagged 2 moved as one body. A threshold shift is the vacuum step of a blank, which is the same stack with a layer of HfO₂, less this stack's. The learned potential is poor for open 4f shells, so it melted Lu in place of Yb, and only the DFT relaxation tells the two apart. There Yb is trivalent, with its 4f electrons held in the core, so their levels are left out of the gap. Our DFT code has no PAW file of Eu, Gd or Yb with 4f in the core, so VASP calculated these cells. The undoped ones are our DFT code's. The blank's layer has as many cations as this one. What HSE06 adds to the blank is taken from a blank with eight. No cell was tested for whether bonds still join the silica to the hafnia.", "check_against_measurements": "At this dose the method failed its check. With La, Al and Y, mean shifts from the blank were 0.165 V off, where predicting no shift gives 0.166, though the three came out in the measured order. From the stack with no layer, which wasn't the check's zero, they were 0.05 V off. The measured values were interpolated or scaled from other doses, and the other elements and quantities are unchecked at this one. No measured shift was compared for Ce. No measured shift was compared for Yb.", "limits": "There is no silicon channel, gate metal or fixed charge, and the layer was put at the interface by hand. The potentials have no explicit long-range electrostatics. PET-MAD's energies favour large dipoles more than r²SCAN's do, so it probably exaggerates differences between layers. The slab's free faces can set its gap. The melt's height is fixed by an assumed volume for each oxide, which the added thickness mostly repeats.", "note": "This is one small glass. Its step scatters from glass to glass by 0.6 to 1.2 V, depending on the layer, so only the mean of many is a prediction. A state's shares are of its weight inside VASP's PAW spheres, and another division would give other shares.", "zero_of_the_shifts": "The blank only adds HfO₂ to HfO₂, which should shift nothing, yet its vacuum step lies 0.21 ± 0.05 V from that of the stack with no layer, for an unknown cause. So the zero of these shifts is unsure by about that much, and those from the blank were mostly more negative than the measured ones.", "threshold_shift_of_all_cells_V": {"mean": -0.228, "standard_error": 0.074, "cells": 122, "mean_from_the_stack_with_no_layer": -0.015}, "r2SCAN": {"vacuum_step_hafnia_less_silica_eV": -1.882, "slab_gap_eV": 1.667, "highest_filled_state_shares": {"O": 0.88, "Si": 0.01, "Hf": 0.02, "Ce": 0.0, "Yb": 0.09}, "lowest_empty_state_shares": {"O": 0.02, "Si": 0.0, "Hf": 0.0, "Ce": 0.98, "Yb": 0.0}, "threshold_shift_V": -0.109, "largest_force_left_eV_per_angstrom": 0.142, "dopants": {"Ce": {"effective_coordination_number": 4.01, "oxygen_bond_angstrom": 2.156, "share_of_its_oxygens_on_Si": 0.62, "share_of_its_oxygens_on_Hf": 0.62}, "Yb": {"effective_coordination_number": 4.87, "oxygen_bond_angstrom": 2.158, "share_of_its_oxygens_on_Si": 0.56, "share_of_its_oxygens_on_Hf": 0.67}}, "Si_O_Si_bridges": 38, "oxygens_on_one_Si": 19, "O_O_bonds": 0}, "structure_from_the_learned_potentials": {"cell_angstrom": [10.5, 10.5, 28.0], "elements": "O O O Si O O O Si Si Si O O O O Si O O O O O O O O O O Si Si O O O Si Si O Si O O Si O O O Si Si Si O Si O O Si O O O O O O O O Si O Si O O Si Si O Si O Si Si O Si O O O Hf O O Hf O O Hf O O O Hf O O Hf Hf Hf O O Hf Hf O O O Hf Hf O O O O O O O Hf O Hf Hf Hf O O O O O O O Hf O O Hf O O Hf O Hf O O O Hf Hf O Hf O O O O O O O O Hf Hf O Ce O O O O O Yb Yb Ce O O", "tags": "10011101101011011000001010011010111000100000101001110010001011000011011122122111111212222111221121222212211112121222111122112111111121211222212111111111111", "positions_angstrom": [[7.146, 9.316, 9.776], [8.244, 7.063, 5.117], [1.873, 1.411, 6.936], [2.159, 4.503, 10.656], [0.031, 8.152, 17.309], [2.264, 6.037, 10.044], [1.326, 9.439, 7.205], [9.632, 4.928, 14.937], [10.161, 2.824, 9.566], [7.905, 9.722, 8.412], [5.388, 2.635, 12.398], [9.821, 8.393, 6.395], [7.864, 3.045, 11.918], [1.591, 10.206, 12.23], [4.308, 3.884, 6.325], [2.909, 2.318, 13.251], [5.991, 3.14, 9.874], [9.495, 9.501, 8.742], [7.973, 9.884, 5.201], [5.726, 4.216, 5.602], [7.394, 2.097, 5.469], [3.8, 10.243, 7.43], [3.799, 8.273, 14.102], [7.485, 3.846, 7.518], [7.463, 5.988, 9.256], [7.238, 3.66, 5.905], [0.405, 1.994, 6.685], [1.122, 3.434, 9.968], [9.909, 4.234, 16.406], [1.698, 5.361, 7.672], [7.302, 9.9, 13.56], [2.68, 9.256, 8.053], [3.637, 3.897, 10.436], [2.547, 9.633, 11.177], [6.197, 5.037, 11.877], [7.784, 0.582, 7.531], [1.443, 4.853, 6.141], [3.001, 4.612, 5.631], [5.183, 2.377, 14.855], [8.394, 4.509, 5.127], [8.338, 4.94, 8.376], [3.43, 1.327, 7.326], [1.965, 6.646, 8.611], [0.536, 7.417, 8.668], [8.828, 1.732, 12.106], [4.382, 4.26, 7.929], [9.224, 4.134, 9.453], [0.031, 8.687, 7.798], [7.431, 8.528, 7.374], [2.325, 9.679, 9.613], [7.713, 0.568, 12.517], [6.382, 10.035, 14.894], [0.649, 3.451, 6.048], [0.347, 5.81, 5.338], [9.939, 1.657, 13.244], [4.195, 2.248, 6.238], [9.213, 5.822, 5.653], [9.158, 5.789, 7.28], [4.434, 1.881, 13.479], [9.852, 1.128, 5.805], [6.165, 8.936, 12.706], [4.587, 9.196, 13.072], [8.248, 0.815, 5.977], [3.086, 7.684, 7.992], [8.273, 8.459, 5.958], [10.147, 2.132, 8.081], [0.686, 9.649, 17.428], [4.496, 3.301, 9.239], [3.798, 1.894, 8.798], [6.383, 3.504, 11.416], [9.593, 1.723, 10.631], [8.574, 9.051, 14.034], [9.209, 1.092, 20.608], [5.285, 9.929, 21.308], [9.419, 5.901, 18.302], [4.011, 2.786, 22.506], [5.484, 6.25, 20.996], [2.192, 9.486, 18.133], [9.576, 8.014, 20.146], [0.861, 6.105, 17.11], [9.768, 6.512, 15.417], [2.95, 6.526, 17.191], [4.803, 9.634, 19.085], [2.905, 7.812, 22.252], [1.915, 4.767, 12.171], [1.117, 4.462, 20.813], [5.378, 2.716, 20.966], [7.838, 1.05, 22.144], [0.447, 6.459, 20.796], [0.761, 0.157, 16.17], [4.598, 4.341, 16.691], [2.065, 4.22, 14.033], [2.664, 4.465, 22.115], [3.466, 9.767, 22.701], [9.035, 3.891, 20.309], [7.302, 7.018, 19.889], [0.046, 2.66, 21.073], [3.49, 0.735, 18.558], [6.084, 8.198, 21.797], [6.933, 6.037, 22.493], [3.871, 4.37, 20.47], [6.399, 4.435, 20.589], [8.141, 5.087, 14.305], [8.799, 9.571, 22.106], [1.21, 8.407, 21.343], [3.914, 6.729, 15.363], [6.97, 2.745, 18.763], [8.005, 7.236, 14.638], [8.45, 4.066, 18.048], [8.06, 7.671, 21.667], [9.44, 2.347, 18.13], [9.207, 2.719, 22.625], [1.808, 1.683, 18.704], [1.534, 2.795, 22.678], [1.635, 6.221, 22.557], [1.189, 0.804, 21.137], [7.188, 3.905, 16.495], [8.5, 7.737, 18.319], [4.436, 2.649, 18.667], [4.782, 6.223, 18.966], [10.296, 9.9, 20.544], [3.938, 7.84, 20.594], [4.587, 0.691, 16.899], [6.118, 9.648, 16.844], [6.222, 0.106, 22.883], [3.6, 4.645, 18.361], [7.5, 9.544, 18.62], [1.666, 4.351, 17.819], [7.153, 0.987, 16.926], [3.61, 7.889, 18.554], [5.677, 2.554, 16.964], [6.015, 6.594, 14.823], [7.971, 4.363, 21.991], [4.674, 8.216, 16.785], [6.502, 0.988, 20.579], [1.615, 6.742, 19.153], [1.875, 5.891, 15.246], [6.732, 2.802, 22.474], [9.363, 6.096, 22.003], [3.888, 0.99, 20.63], [4.09, 6.078, 22.515], [8.026, 1.024, 18.682], [2.764, 1.186, 22.276], [8.087, 7.07, 12.439], [6.997, 7.288, 10.865], [4.019, 5.083, 14.106], [4.353, 0.274, 13.286], [7.546, 7.968, 16.567], [0.07, 4.359, 13.833], [3.89, 8.883, 11.566], [0.791, 2.481, 17.103], [1.171, 0.959, 14.045], [6.055, 4.491, 14.271], [10.141, 10.273, 18.585], [1.618, 2.643, 15.251]]}, "structure_after_r2SCAN": {"cell_angstrom": [10.5, 10.5, 28.0], "elements": "O O O Si O O O Si Si Si O O O O Si O O O O O O O O O O Si Si O O O Si Si O Si O O Si O O O Si Si Si O Si O O Si O O O O O O O O Si O Si O O Si Si O Si O Si Si O Si O O O Hf O O Hf O O Hf O O O Hf O O Hf Hf Hf O O Hf Hf O O O Hf Hf O O O O O O O Hf O Hf Hf Hf O O O O O O O Hf O O Hf O O Hf O Hf O O O Hf Hf O Hf O O O O O O O O Hf Hf O Ce O O O O O Yb Yb Ce O O", "tags": "10011101101011011000001010011010111000100000101001110010001011000011011122122111111212222111221121222212211112121222111122112111111121211222212111111111111", "positions_angstrom": [[7.121, 9.356, 9.772], [8.244, 7.063, 5.117], [1.873, 1.411, 6.936], [2.182, 4.527, 10.641], [-0.006, 8.736, 17.3], [2.342, 6.043, 10.018], [1.326, 9.439, 7.205], [9.624, 5.403, 14.967], [10.211, 2.875, 9.536], [7.905, 9.722, 8.412], [5.473, 2.779, 12.456], [9.821, 8.393, 6.395], [7.916, 3.324, 11.862], [1.577, 10.698, 12.145], [4.308, 3.884, 6.325], [2.951, 2.742, 13.32], [5.995, 3.163, 9.881], [9.495, 9.501, 8.742], [7.973, 9.884, 5.201], [5.726, 4.216, 5.602], [7.394, 2.097, 5.469], [3.8, 10.243, 7.43], [3.79, 8.568, 14.126], [7.485, 3.846, 7.518], [7.467, 5.982, 9.276], [7.238, 3.66, 5.905], [0.405, 1.994, 6.685], [1.188, 3.455, 9.904], [9.823, 4.724, 16.445], [1.698, 5.361, 7.672], [7.314, 10.275, 13.555], [2.68, 9.256, 8.053], [3.657, 3.895, 10.463], [2.508, 10.004, 11.144], [6.125, 5.184, 11.773], [7.784, 0.582, 7.531], [1.443, 4.853, 6.141], [3.001, 4.612, 5.631], [5.158, 2.942, 14.917], [8.394, 4.509, 5.127], [8.338, 4.94, 8.376], [3.43, 1.327, 7.326], [1.965, 6.646, 8.611], [0.536, 7.417, 8.668], [8.886, 2.018, 12.107], [4.382, 4.26, 7.929], [9.292, 4.189, 9.417], [0.031, 8.687, 7.798], [7.431, 8.528, 7.374], [2.303, 9.725, 9.604], [7.771, 0.869, 12.47], [6.524, 10.621, 14.929], [0.649, 3.451, 6.048], [0.347, 5.81, 5.338], [9.963, 2.053, 13.281], [4.195, 2.248, 6.238], [9.213, 5.822, 5.653], [9.158, 5.789, 7.28], [4.445, 2.249, 13.602], [9.852, 1.128, 5.805], [6.111, 9.36, 12.808], [4.534, 9.593, 13.162], [8.248, 0.815, 5.977], [3.086, 7.684, 7.992], [8.273, 8.459, 5.958], [10.147, 2.132, 8.081], [0.654, 10.224, 17.451], [4.498, 3.303, 9.245], [3.798, 1.894, 8.798], [6.392, 3.626, 11.395], [9.638, 1.853, 10.656], [8.56, 9.366, 13.991], [9.113, 1.735, 20.603], [5.189, 10.572, 21.304], [9.321, 6.51, 18.276], [3.915, 3.429, 22.502], [5.388, 6.893, 20.991], [2.162, 10.092, 18.155], [9.479, 8.661, 20.152], [0.813, 6.694, 17.118], [9.764, 6.994, 15.434], [2.853, 7.181, 17.229], [4.75, 10.276, 19.119], [2.809, 8.455, 22.248], [1.832, 4.838, 12.122], [1.021, 5.105, 20.809], [5.282, 3.359, 20.961], [7.742, 1.693, 22.14], [0.351, 7.102, 20.791], [0.741, 0.717, 16.181], [4.46, 5.04, 16.667], [2.056, 4.668, 14.043], [2.568, 5.108, 22.111], [3.37, 10.41, 22.697], [8.944, 4.532, 20.317], [7.217, 7.659, 19.889], [-0.05, 3.304, 21.068], [3.442, 1.355, 18.564], [5.988, 8.841, 21.793], [6.837, 6.68, 22.489], [3.775, 5.012, 20.466], [6.303, 5.078, 20.584], [8.122, 5.508, 14.376], [8.703, 10.214, 22.102], [1.114, 9.05, 21.339], [3.922, 7.085, 15.466], [6.888, 3.378, 18.802], [7.948, 7.65, 14.729], [8.38, 4.671, 18.073], [7.964, 8.314, 21.663], [9.365, 2.941, 18.195], [9.111, 3.362, 22.621], [1.765, 2.29, 18.698], [1.438, 3.438, 22.674], [1.539, 6.864, 22.552], [1.093, 1.446, 21.133], [7.083, 4.543, 16.565], [8.439, 8.345, 18.331], [4.352, 3.304, 18.65], [4.694, 6.847, 18.971], [10.2, 10.543, 20.54], [3.842, 8.482, 20.59], [4.546, 1.294, 16.92], [6.103, 10.266, 16.83], [6.126, 0.75, 22.879], [3.49, 5.282, 18.384], [7.456, 10.171, 18.563], [1.586, 4.943, 17.82], [7.044, 1.653, 16.965], [3.608, 8.541, 18.534], [5.603, 3.214, 16.99], [5.988, 6.984, 14.924], [7.875, 5.006, 21.987], [4.681, 8.808, 16.804], [6.406, 1.631, 20.575], [1.477, 7.317, 19.156], [1.904, 6.326, 15.287], [6.636, 3.445, 22.47], [9.267, 6.738, 21.999], [3.792, 1.633, 20.626], [3.994, 6.721, 22.51], [7.913, 1.666, 18.711], [2.668, 1.829, 22.272], [7.793, 7.314, 12.572], [6.933, 7.358, 10.833], [3.993, 5.563, 14.018], [4.25, 0.627, 13.617], [7.509, 8.519, 16.575], [0.078, 4.865, 13.867], [3.888, 9.395, 11.629], [0.708, 3.043, 17.108], [1.242, 1.416, 14.06], [6.03, 4.969, 14.126], [10.101, 10.863, 18.587], [1.587, 3.142, 15.266]]}, "run_times": ["melt and quench of 2 cells with the learned potential PET-MAD, 64 runs (155 atoms): 1,972 to 4,486 s each on 4 vCPUs (AMD EPYC, Intel Xeon).", "r²SCAN relaxation in VASP, 128 runs (155 atoms): 1,279 to 12,850 s each on 16 vCPUs (AMD EPYC, Intel Xeon).", "HSE06 single point in VASP, 4 runs (155 atoms): 1,274 to 2,523 s each on 16 vCPUs (AMD EPYC, Intel Xeon)."]}